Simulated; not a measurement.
{"formula": "NbCoIr", "space_group": "P6_3/mmc", "property": "plasma frequency and Fermi velocity", "method": {"name": "r²SCAN", "program": "The DFT code and BoltzTraP2 26.3.1", "known_error": "In our tests on 28 metals, its plasma frequencies missed the measured ones by 13% in the median and were mostly too high, most of all in the magnets Fe and FeSn, at 1.7 and 2.6 times the measured."}, "notes": ["BoltzTraP2 interpolated the bands from 210 irreducible k-points. The sums over the Fermi surface are at 300 K, without spin–orbit coupling. The plasma frequency is Drude's, unscreened. All electrons are taken to have one mean free path λ, which isn't calculated. Correlations that make electrons heavier are left out.", "These are the figures of the magnetic order that is given, and can change much with that order.", "The remaining notes are on the crystal's structure and ground state.", "r²SCAN puts the magnetic metals Cr, Fe and Co too low in energy beside many of their compounds, so one that has been made can seem unstable, most of all where that element is among its competing phases.", "r²SCAN can give a metal moments that are too large, or that the real one lacks, and can choose the wrong order."], "values": {"plasma_frequency_eV": 3.2, "rms_fermi_velocity_1e5_m_per_s": 3.29, "resistivity_times_mean_free_path_1e-16_ohm_m2": 18.8, "lowest_plasma_frequency_eV": 2.69, "highest_plasma_frequency_eV": 4.04, "resistivity_times_mean_free_path_along_best_axis_1e-16_ohm_m2": 11.9, "resistivity_times_mean_free_path_along_worst_axis_1e-16_ohm_m2": 26.5}, "structure": {"cell": {"a": 4.245, "c": 5.36}, "sites": [["Nb", "2c", "1/3", "2/3", 0.25], ["Co", "2d", "1/3", "2/3", 0.75], ["Ir", "2a", 0, 0, 0]], "relaxed_in": "r²SCAN", "starting_structure": "a calculated one from the Open Quantum Materials Database"}, "ground_state": {"method": "r²SCAN", "program": "dft", "energy_above_hull_meV_per_atom": 21, "magnetic_order": "antiferromagnetic"}, "notes_on_the_results": {"notes": ["The plasma frequency is 2.69 eV in the ab plane and 4.04 along c, with a root mean square of 3.20. On their own k-mesh, these sums have 0.50 states per eV and atom at the Fermi level.", "The resistivity times λ is 26.5 × 10⁻¹⁶ Ω m² in the ab plane and 11.9 along c, with a harmonic mean of 18.8."]}, "run_times": {"this_property": ["r²SCAN single point with band energies (6 atoms, 1,296 k-points, bands at 80 k-points, spin-polarised): 32 s on 4 vCPUs (AMD EPYC).", "r²SCAN single point with band energies, 2 runs (6 atoms, 1,296 k-points, spin-polarised): 16 s (bands at 210 k-points) and 20 s (bands at 320 k-points) on 16 vCPUs (AMD EPYC).", "BoltzTraP2, band interpolation and Boltzmann transport, 2 runs (6 atoms, 8 bands): 10 s (80 irreducible k-points) and 13 s (210 irreducible k-points) on 4 vCPUs (AMD EPYC).", "Together these used 13 vCPU-minutes."]}}